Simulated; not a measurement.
{"formula": "YSF", "space_group": "P6_3/mmc", "property": "refractive index and optical absorption", "method": {"name": "r²SCAN by independent particles, moved to HSE06's gap, without excitons, local fields, phonons or spin–orbit coupling", "program": "dft", "known_error": "In our tests on 54 crystals with direct gaps over 1.2 eV, it missed the refractive index measured below the gap by 3% on average, while Abbe numbers were about a quarter too high, and absorption near the edge was often only half the measured."}, "notes": ["The onsets share the error of HSE06's gap. In our tests on 150 semiconductors to which it gave 1 to 4 eV, HSE06 missed the measured gap by 0.3 eV on average, and was up to about 1 eV too narrow in ionic ones.", "The remaining notes are on the crystal's structure and ground state.", "A real form can lie above another if it is made at high pressure or temperature. DFT can also misrank two forms, as r²SCAN puts rutile above anatase, and hcp Co above bcc.", "The gap in r²SCAN is typically 20 to 30% too narrow, by our tests."], "caution": "The crystal's structure or ground state is in some doubt; see the notes after the results.", "structure": {"cell": {"a": 4.039, "c": 16.784}, "sites": [["Y", "2a", 0, 0, 0], ["Y", "2c", "1/3", "2/3", 0.25], ["S", "4f", "1/3", "2/3", 0.0861], ["F", "2b", 0, 0, 0.25], ["F", "2d", "1/3", "2/3", 0.75]], "relaxed_in": "r²SCAN", "starting_structure": "a measured one from the Crystallography Open Database"}, "values": {"refractive_index_at_long_wavelengths": 2.08, "electronic_permittivity": 4.34, "refractive_index_at_589_nm": 2.16, "refractive_index_at_589_nm_by_polarisation": {"across c": 2.13, "along c": 2.22}, "birefringence_at_long_wavelengths": 0.074, "birefringence_at_589_nm": 0.082, "abbe_number": 19, "onset_of_direct_absorption_at_1_per_μm_eV": 4.36, "onset_above_band_gap_eV": 0.79, "onset_of_direct_absorption_at_10_per_μm_eV": 4.45, "direct_absorption_at_589_nm_per_μm": 0, "efficiency_of_an_ideal_solar_cell_0.5_μm_thick_by_direct_absorption_percent": 0.0}, "ground_state": {"method": "r²SCAN", "program": "dft", "energy_above_hull_meV_per_atom": 40, "magnetic_order": "none"}, "notes_on_the_results": {"notes": ["Every transition is moved up by 0.67 eV, which makes the least direct gap 4.36 eV, as in HSE06. The band gap in HSE06 is 3.58 eV, and without phonons nothing is absorbed between the two.", "The transition across r²SCAN's least direct gap, at M, is allowed: its Kane energy 2|p|²/m is 2.04 eV, as a mean over polarisations (3.1 across c and 0.00 along c).", "The polarisations' onsets lie close together: their spread, from where one reaches 1 per μm to where all do, is 0.05 eV.", "Up to 11 eV, the mean ε₂, smoothed, has peaks of 6.9 at 4.8 eV, 4.9 at 6.0 eV, 5.5 at 7.7 eV and 6.1 at 8.6 eV.", "The remaining notes are on the crystal's structure and ground state.", "The crystal lies 40 meV per atom above another structure of this formula, one from the Materials Project in space group P4/nmm."]}, "run_times": {"this_property": ["HSE06 single point (12 atoms, 72 k-points): 17 s on 16 vCPUs (AMD EPYC).", "r²SCAN single point with independent-particle optics, 2 runs (12 atoms, 98 k-points): 11 s (1 k-point for the optics, 45 empty bands) and 2.8 min (67 empty bands) on 4 vCPUs (AMD EPYC).", "Together these used 17 vCPU-minutes."]}}